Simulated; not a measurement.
{"material": "Ni₂Ge on N-terminated diamond(001)", "family": "contacts to diamond", "design": {"semiconductor": "diamond", "face": "(001)", "contact": "Ni2Ge", "termination": "N"}, "name": "Ni₂Ge on N-terminated diamond(001)", "semiconductor": "diamond", "semiconductor_face": "(001)", "contact": "Ni2Ge", "contact_structure": "Co₂Si type", "contact_space_group": "Pnma", "spin": "none, so any magnetic order is left out", "terminating_element": "N", "segregated_element": null, "method": "Periodic cells of alternating semiconductor and contact, each with two interfaces and its own orientation of the contact, which takes the strain. The learned potential PET-MAD chose each cell's endings and arrangement. Our DFT code then relaxed all but the semiconductor's middle in r²SCAN (PAW, 480 eV). A barrier joins r²SCAN's Fermi level to the bulk's HSE06 band edges through the electrostatic potential in that middle, with spin–orbit coupling in the valence edge. It and the interface energy are means of the cell's two interfaces. The interface energy is against the bulk semiconductor and the strained contact, whose strain energy is the learned potential's, at the chemical potentials given, which are in the middle of any range that is left free, and against the pure element for any added atoms. That with no reservoir has each cell at the potentials that favour it least, of those that the two crystals allow. A relaxation has settled once its forces are under 0.12 eV/Å and the next step promises under 0.03 eV, or once they are under 0.35 eV/Å and two steps have gained under 0.03 eV.", "check_against_measurements": {"summary": "This method failed its comparison with measurements on such contacts. Against published hole barriers of 38 contacts on bare or terminated diamond, it was 0.62 eV off (root mean square), and 0.31 eV too high on average. The difference between two contacts or terminations was 0.66 eV off, which ties with the 0.67 eV of predicting none. Compounds and interface energies are unchecked. That comparison came before terminated faces were made to keep their order, and a rerun of most of those cases was no better. The calculated gap is 5.30 eV, against a measured 5.47 (as quoted by Baumann and Nemanich, Journal of Applied Physics 83, 2072, 1998). So these values are this method's, and aren't known to be a real contact's.", "properties": {}}, "notes": ["every interface is clean and at 0 K; the search lets the outer 3 to 4 Å of each crystal mix, which for a reactive metal can take up most or all of the contact, as that may be only 11 Å thick", "the search is short and can miss the lowest arrangement, and the barriers have no image lowering or band bending", "the k-mesh is shifted to leave out the zone's centre, so states at a band's very edge aren't sampled; a negative barrier means that the Fermi level lies in the band, and its size is rough", "VASP supplied the band edges' small steps from the k-mesh to the true extrema, and the spin–orbit shift", "each face has one terminating atom for each of its outer atoms, and the search favoured arrangements that keep that layer on it under the contact"], "electron_barrier_eV": 2.83, "hole_barrier_eV": 2.47, "hse06_band_gap_eV": 5.3, "interface_energy_J_per_m2": 3.39, "interface_energy_with_no_reservoir_J_per_m2": 3.47, "values_are": "means over the cells", "cells_without_a_result": 0, "barrier_standard_error_eV": 0.12, "barrier_standard_error_is": "from the 0.17 eV by which such a contact's cells usually scatter", "chemical_potentials_against_the_elements_eV": {"C": 0.0, "Ni": -0.19, "Ge": -0.39}, "cells": [{"contact_face": "(010)", "contact_strains_percent": [5.1, -1.2], "area_angstrom2": 38.0, "formula": "C108Ge14N12Ni28", "electron_barrier_eV": 2.84, "hole_barrier_eV": 2.46, "interface_energy_J_per_m2": 3.29, "k_mesh": [6, 4, 1], "largest_force_eV_per_angstrom": 0.286, "relaxation_settled": true, "thickest_mixed_layer_angstrom": 0.0, "contact_atoms": 42, "contact_atoms_over_3.6_angstrom_from_the_semiconductors": 30, "structure_from_the_learned_potential": {"lattice_angstrom": [[5.035, 0.0, 0.0], [0.0, 7.553, 0.0], [1.266, -0.015, 30.737]], "species": ["Ni", "Ni", "Ni", "Ni", "Ge", "Ge", "Ge", "Ge", "Ni", "Ni", "Ni", "Ni", "N", "N", "N", "N", "N", "N", "C", "C", "C", "C", "C", "C", "C", "C", "C", "C", "C", "C", "C", "C", "C", "C", "C", "C", "C", "C", "C", "C", "C", "C", "C", "C", "C", "C", "C", "C", "C", "C", "C", "C", "C", "C", "C", "C", "C", "C", "C", "C", "C", "C", "C", "C", "C", "C", "C", "C", "C", "C", "C", "C", "C", "C", "C", "C", "C", "C", "C", "C", "C", "C", "C", "C", "C", "C", "C", "C", "C", "C", "C", "C", "C", "C", "C", "C", "C", "C", "C", "C", "C", "C", "C", "C", "C", "C", "C", "C", "C", "C", "C", "C", "C", "C", "C", "C", "C", "C", "C", "C", "C", "C", "C", "C", "C", "C", "N", "N", "N", "N", "N", "N", "Ni", "Ni", "Ni", "Ni", "Ge", "Ge", "Ge", "Ge", "Ni", "Ni", "Ni", "Ni", "Ni", "Ni", "Ge", "Ni", "Ge", "Ni", "Ni", "Ge", "Ni", "Ni", "Ni", "Ge", "Ni", "Ni", "Ge", "Ni", "Ge", "Ni"], "cartesian_positions_angstrom": [[3.629, 5.237, -12.136], [1.112, 4.842, -12.136], [1.488, 7.459, -12.131], [4.004, 2.617, -12.13], [4.14, 0.171, -12.124], [1.622, 2.352, -12.122], [2.442, 6.244, -10.366], [4.958, 3.832, -10.367], [2.506, 3.823, -10.318], [5.026, 6.254, -10.32], [0.061, 1.31, -10.251], [2.58, 1.214, -10.25], [1.289, 1.254, -8.857], [3.808, 1.269, -8.854], [1.248, 3.774, -8.844], [3.776, 6.295, -8.846], [1.237, 6.288, -8.819], [3.75, 3.79, -8.82], [1.256, 7.55, -8.005], [1.276, 2.52, -8.011], [3.787, 7.55, -8.014], [3.775, 2.528, -8.005], [1.245, 5.033, -7.993], [3.764, 5.041, -7.991], [2.521, -0.001, -7.122], [5.042, 2.519, -7.122], [5.037, 0.007, -7.114], [2.522, 2.518, -7.113], [2.508, 5.037, -7.102], [5.027, 5.031, -7.108], [5.034, 6.295, -6.229], [2.518, 3.774, -6.218], [5.036, 1.262, -6.228], [5.032, 3.776, -6.22], [2.517, 1.256, -6.226], [2.515, 6.297, -6.219], [1.258, 3.776, -5.333], [3.78, 1.253, -5.339], [1.255, 1.259, -5.336], [1.252, 6.298, -5.336], [3.772, 3.774, -5.33], [3.778, 6.295, -5.338], [1.259, 5.038, -4.45], [1.256, -0.001, -4.446], [1.257, 2.52, -4.447], [3.776, 5.037, -4.446], [3.777, -0.001, -4.444], [3.778, 2.511, -4.447], [2.518, 0.0, -3.561], [2.518, 2.518, -3.561], [2.518, 5.036, -3.561], [0.0, 0.0, -3.561], [0.0, 2.518, -3.561], [0.0, 5.036, -3.561], [2.518, 1.259, -2.67], [2.518, 3.777, -2.67], [2.518, 6.294, -2.67], [0.0, 1.259, -2.67], [0.0, 3.777, -2.67], [5.036, 6.294, -2.67], [3.777, 6.294, -1.78], [3.777, 1.259, -1.78], [3.777, 3.777, -1.78], [1.259, 6.294, -1.78], [1.259, 1.259, -1.78], [1.259, 3.777, -1.78], [3.777, 7.553, -0.89], [3.777, 2.518, -0.89], [3.777, 5.036, -0.89], [1.259, 7.553, -0.89], [1.259, 2.518, -0.89], [1.259, 5.036, -0.89], [0.0, 5.036, 0.0], [0.0, 0.0, 0.0], [0.0, 2.518, 0.0], [2.518, 5.036, 0.0], [2.518, 0.0, 0.0], [2.518, 2.518, 0.0], [0.0, 6.294, 0.89], [0.0, 1.259, 0.89], [0.0, 3.777, 0.89], [2.518, 6.294, 0.89], [2.518, 1.259, 0.89], [2.518, 3.777, 0.89], [1.259, 3.777, 1.78], [1.259, 6.294, 1.78], [1.259, 1.259, 1.78], [3.777, 3.777, 1.78], [3.777, 6.294, 1.78], [3.777, 1.259, 1.78], [1.259, 5.036, 2.67], [1.259, 7.553, 2.67], [1.259, 2.518, 2.67], [3.777, 5.036, 2.67], [3.777, 7.553, 2.67], [3.777, 2.518, 2.67], [2.518, 2.518, 3.561], [2.518, 5.036, 3.561], [2.518, 0.0, 3.561], [5.036, 2.518, 3.561], [5.036, 5.036, 3.561], [5.036, 0.0, 3.561], [5.04, 1.253, 4.454], [2.515, 1.266, 4.447], [2.51, 6.294, 4.44], [5.04, 6.298, 4.448], [2.515, 3.775, 4.441], [5.04, 3.771, 4.45], [3.775, 3.778, 5.334], [3.773, 6.296, 5.333], [1.26, 1.267, 5.34], [3.776, 1.257, 5.335], [1.256, 6.295, 5.335], [1.261, 3.779, 5.333], [3.772, 5.041, 6.221], [1.256, 5.031, 6.218], [3.773, 7.558, 6.226], [3.774, 2.513, 6.227], [1.26, 7.554, 6.223], [1.264, 2.525, 6.232], [5.026, 5.04, 7.112], [2.51, 5.032, 7.114], [2.517, 7.548, 7.125], [-0.001, 2.528, 7.125], [0.006, 7.557, 7.125], [2.528, 2.517, 7.134], [2.487, 6.287, 7.935], [5.009, 3.791, 7.936], [2.522, 3.773, 7.956], [-0.001, 6.302, 7.953], [2.539, 1.252, 7.972], [0.033, 1.27, 7.97], [3.836, 1.208, 9.362], [1.319, 1.304, 9.368], [1.244, 6.248, 9.431], [3.766, 3.815, 9.432], [3.701, 6.238, 9.474], [1.186, 3.822, 9.476], [2.884, 2.345, 11.232], [0.366, 0.157, 11.234], [0.23, 2.604, 11.242], [2.749, 7.451, 11.242], [4.891, 5.22, 11.246], [2.374, 4.837, 11.246], [4.174, 1.001, 13.091], [1.655, 1.5, 13.092], [1.0, 3.979, 13.076], [1.159, 6.43, 13.081], [3.518, 6.074, 13.076], [3.677, 3.622, 13.082], [2.291, 4.78, 14.924], [0.459, 0.21, 14.922], [2.806, 7.388, 14.924], [0.288, 2.664, 14.923], [4.809, 5.27, 14.923], [2.977, 2.287, 14.922], [4.176, 0.999, 16.753], [1.657, 1.499, 16.753], [1.0, 3.977, 16.772], [1.161, 6.429, 16.764], [3.519, 6.07, 16.771], [3.678, 3.618, 16.766]]}, "structure_relaxed_in_r2scan": {"lattice_angstrom": [[5.035, 0.0, 0.0], [0.0, 7.553, 0.0], [1.262, -0.001, 30.881]], "species": ["Ni", "Ni", "Ni", "Ni", "Ge", "Ge", "Ge", "Ge", "Ni", "Ni", "Ni", "Ni", "N", "N", "N", "N", "N", "N", "C", "C", "C", "C", "C", "C", "C", "C", "C", "C", "C", "C", "C", "C", "C", "C", "C", "C", "C", "C", "C", "C", "C", "C", "C", "C", "C", "C", "C", "C", "C", "C", "C", "C", "C", "C", "C", "C", "C", "C", "C", "C", "C", "C", "C", "C", "C", "C", "C", "C", "C", "C", "C", "C", "C", "C", "C", "C", "C", "C", "C", "C", "C", "C", "C", "C", "C", "C", "C", "C", "C", "C", "C", "C", "C", "C", "C", "C", "C", "C", "C", "C", "C", "C", "C", "C", "C", "C", "C", "C", "C", "C", "C", "C", "C", "C", "C", "C", "C", "C", "C", "C", "C", "C", "C", "C", "C", "C", "N", "N", "N", "N", "N", "N", "Ni", "Ni", "Ni", "Ni", "Ge", "Ge", "Ge", "Ge", "Ni", "Ni", "Ni", "Ni", "Ni", "Ni", "Ge", "Ni", "Ge", "Ni", "Ni", "Ge", "Ni", "Ni", "Ni", "Ge", "Ni", "Ni", "Ge", "Ni", "Ge", "Ni"], "cartesian_positions_angstrom": [[3.592, 5.246, -12.229], [1.074, 4.828, -12.23], [1.49, 7.444, -12.194], [4.008, 2.63, -12.194], [4.142, 0.174, -12.144], [1.624, 2.346, -12.144], [2.438, 6.245, -10.386], [4.955, 3.829, -10.386], [2.508, 3.84, -10.394], [5.027, 6.234, -10.393], [0.054, 1.314, -10.277], [2.572, 1.206, -10.276], [1.284, 1.26, -8.866], [3.801, 1.264, -8.866], [1.257, 3.777, -8.852], [3.776, 6.296, -8.851], [1.233, 6.28, -8.83], [3.75, 3.792, -8.832], [1.257, 7.544, -8.024], [1.268, 2.529, -8.023], [3.786, 7.546, -8.026], [3.776, 2.531, -8.021], [1.25, 5.03, -8.007], [3.768, 5.042, -8.009], [2.52, 0.006, -7.13], [5.038, 2.511, -7.126], [5.038, 0.005, -7.125], [2.521, 2.51, -7.123], [2.514, 5.039, -7.112], [5.03, 5.038, -7.112], [5.036, 6.301, -6.231], [2.518, 3.774, -6.236], [5.036, 1.257, -6.229], [5.035, 3.774, -6.236], [2.518, 1.257, -6.23], [2.516, 6.301, -6.233], [1.259, 3.778, -5.344], [3.777, 1.259, -5.336], [1.259, 1.261, -5.337], [1.259, 6.294, -5.34], [3.776, 3.776, -5.345], [3.776, 6.29, -5.341], [1.259, 5.035, -4.45], [1.259, -0.001, -4.451], [1.259, 2.523, -4.451], [3.777, 5.032, -4.45], [3.776, -0.004, -4.452], [3.776, 2.522, -4.451], [2.518, 0.0, -3.561], [2.518, 2.518, -3.561], [2.518, 5.036, -3.561], [0.0, 0.0, -3.561], [0.0, 2.518, -3.561], [0.0, 5.036, -3.561], [2.518, 1.259, -2.67], [2.518, 3.777, -2.67], [2.518, 6.294, -2.67], [0.0, 1.259, -2.67], [0.0, 3.777, -2.67], [5.036, 6.294, -2.67], [3.777, 6.294, -1.78], [3.777, 1.259, -1.78], [3.777, 3.777, -1.78], [1.259, 6.294, -1.78], [1.259, 1.259, -1.78], [1.259, 3.777, -1.78], [3.777, 7.553, -0.89], [3.777, 2.518, -0.89], [3.777, 5.036, -0.89], [1.259, 7.553, -0.89], [1.259, 2.518, -0.89], [1.259, 5.036, -0.89], [0.0, 5.036, 0.0], [0.0, 0.0, 0.0], [0.0, 2.518, 0.0], [2.518, 5.036, 0.0], [2.518, 0.0, 0.0], [2.518, 2.518, 0.0], [0.0, 6.294, 0.89], [0.0, 1.259, 0.89], [0.0, 3.777, 0.89], [2.518, 6.294, 0.89], [2.518, 1.259, 0.89], [2.518, 3.777, 0.89], [1.259, 3.777, 1.78], [1.259, 6.294, 1.78], [1.259, 1.259, 1.78], [3.777, 3.777, 1.78], [3.777, 6.294, 1.78], [3.777, 1.259, 1.78], [1.259, 5.036, 2.67], [1.259, 7.553, 2.67], [1.259, 2.518, 2.67], [3.777, 5.036, 2.67], [3.777, 7.553, 2.67], [3.777, 2.518, 2.67], [2.518, 2.518, 3.561], [2.518, 5.036, 3.561], [2.518, 0.0, 3.561], [5.036, 2.518, 3.561], [5.036, 5.036, 3.561], [5.036, 0.0, 3.561], [5.036, 1.258, 4.451], [2.518, 1.26, 4.451], [2.517, 6.295, 4.448], [5.036, 6.296, 4.45], [2.516, 3.776, 4.449], [5.037, 3.775, 4.448], [3.778, 3.78, 5.338], [3.776, 6.292, 5.341], [1.259, 1.26, 5.345], [3.778, 1.26, 5.344], [1.259, 6.296, 5.34], [1.258, 3.778, 5.342], [3.772, 5.036, 6.228], [1.254, 5.036, 6.226], [3.779, 7.554, 6.232], [3.778, 2.52, 6.23], [1.261, 7.555, 6.232], [1.262, 2.517, 6.235], [5.027, 5.042, 7.122], [2.508, 5.031, 7.121], [2.518, 7.544, 7.129], [-0.001, 2.528, 7.129], [0.007, 7.547, 7.132], [2.528, 2.524, 7.132], [2.492, 6.283, 7.94], [5.01, 3.789, 7.939], [2.517, 3.773, 7.96], [-0.001, 6.299, 7.96], [2.541, 1.256, 7.976], [0.026, 1.262, 7.976], [3.83, 1.205, 9.385], [1.312, 1.314, 9.386], [1.25, 6.234, 9.5], [3.768, 3.838, 9.5], [3.696, 6.244, 9.496], [1.178, 3.828, 9.496], [2.88, 2.349, 11.25], [0.362, 0.17, 11.25], [0.229, 2.622, 11.303], [2.747, 7.45, 11.303], [4.86, 5.236, 11.334], [2.342, 4.835, 11.334], [4.196, 0.928, 13.149], [1.679, 1.591, 13.149], [0.95, 4.007, 13.132], [1.122, 6.476, 13.133], [3.468, 6.065, 13.132], [3.64, 3.596, 13.133], [2.252, 4.716, 14.993], [0.501, 0.265, 14.993], [2.801, 7.359, 14.993], [0.284, 2.712, 14.993], [4.77, 5.356, 14.993], [3.019, 2.254, 14.993], [4.198, 0.926, 16.839], [1.68, 1.592, 16.839], [0.947, 4.008, 16.852], [1.122, 6.477, 16.853], [3.465, 6.063, 16.852], [3.64, 3.594, 16.854]]}}, {"contact_face": "(001)", "contact_strains_percent": [-0.3, -1.2], "area_angstrom2": 38.0, "formula": "C120Ge12N12Ni28", "electron_barrier_eV": 2.81, "hole_barrier_eV": 2.48, "interface_energy_J_per_m2": 3.49, "k_mesh": [6, 4, 1], "largest_force_eV_per_angstrom": 0.304, "relaxation_settled": true, "thickest_mixed_layer_angstrom": 0.0, "contact_atoms": 40, "contact_atoms_over_3.6_angstrom_from_the_semiconductors": 28, "structure_from_the_learned_potential": {"lattice_angstrom": [[5.035, 0.0, 0.0], [0.0, 7.553, 0.0], [2.434, 3.305, 32.04]], "species": ["Ge", "Ge", "Ni", "Ni", "Ni", "Ge", "Ni", "Ge", "Ni", "Ni", "Ni", "Ni", "N", "N", "N", "N", "N", "N", "C", "C", "C", "C", "C", "C", "C", "C", "C", "C", "C", "C", "C", "C", "C", "C", "C", "C", "C", "C", "C", "C", "C", "C", "C", "C", "C", "C", "C", "C", "C", "C", "C", "C", "C", "C", "C", "C", "C", "C", "C", "C", "C", "C", "C", "C", "C", "C", "C", "C", "C", "C", "C", "C", "C", "C", "C", "C", "C", "C", "C", "C", "C", "C", "C", "C", "C", "C", "C", "C", "C", "C", "C", "C", "C", "C", "C", "C", "C", "C", "C", "C", "C", "C", "C", "C", "C", "C", "C", "C", "C", "C", "C", "C", "C", "C", "C", "C", "C", "C", "C", "C", "C", "C", "C", "C", "C", "C", "C", "C", "C", "C", "C", "C", "C", "C", "C", "C", "C", "C", "N", "N", "N", "N", "N", "N", "Ni", "Ni", "Ni", "Ni", "Ge", "Ni", "Ge", "Ni", "Ni", "Ni", "Ge", "Ge", "Ni", "Ni", "Ni", "Ni", "Ge", "Ge", "Ni", "Ni", "Ni", "Ni", "Ge", "Ge", "Ni", "Ni", "Ni", "Ni"], "cartesian_positions_angstrom": [[1.152, 0.334, -12.598], [1.156, 4.697, -12.517], [3.619, 4.748, -12.344], [3.611, 0.258, -12.359], [1.294, 2.507, -11.884], [3.774, 2.506, -11.792], [1.348, 6.334, -10.761], [3.952, 6.293, -10.628], [5.028, 3.946, -10.272], [5.027, 1.099, -10.264], [2.526, 1.13, -10.22], [2.521, 3.913, -10.228], [1.257, 3.798, -8.887], [1.257, 1.246, -8.886], [3.786, 1.226, -8.847], [1.266, 6.301, -8.823], [3.782, 3.822, -8.855], [3.779, 6.293, -8.745], [1.247, 2.522, -8.043], [1.255, 5.071, -8.024], [1.257, 7.528, -8.023], [3.784, 2.526, -8.032], [3.787, 7.532, -7.981], [3.78, 5.059, -7.974], [2.515, 2.521, -7.148], [5.035, 2.519, -7.132], [5.048, 7.557, -7.096], [2.515, -0.001, -7.111], [0.009, 5.031, -7.092], [2.51, 5.04, -7.108], [2.516, 3.782, -6.24], [0.011, 1.26, -6.227], [2.514, 1.259, -6.242], [0.005, 3.771, -6.223], [2.516, 6.294, -6.22], [0.001, 6.297, -6.216], [3.775, 1.265, -5.349], [3.773, 3.767, -5.342], [1.266, 3.78, -5.341], [1.268, 1.257, -5.336], [3.776, 6.296, -5.33], [1.26, 6.293, -5.336], [3.776, 5.032, -4.45], [3.776, 2.514, -4.446], [1.259, 2.52, -4.452], [3.778, 0.007, -4.448], [1.26, 5.039, -4.444], [1.257, 7.547, -4.445], [2.518, 0.0, -3.561], [2.518, 2.518, -3.561], [2.518, 5.036, -3.561], [0.0, 0.0, -3.561], [0.0, 2.518, -3.561], [0.0, 5.036, -3.561], [2.518, 1.259, -2.67], [2.518, 3.777, -2.67], [2.518, 6.294, -2.67], [0.0, 1.259, -2.67], [0.0, 3.777, -2.67], [5.036, 6.294, -2.67], [3.777, 6.294, -1.78], [3.777, 1.259, -1.78], [3.777, 3.777, -1.78], [1.259, 6.294, -1.78], [1.259, 1.259, -1.78], [1.259, 3.777, -1.78], [3.777, 7.553, -0.89], [3.777, 2.518, -0.89], [3.777, 5.036, -0.89], [1.259, 7.553, -0.89], [1.259, 2.518, -0.89], [1.259, 5.036, -0.89], [0.0, 5.036, 0.0], [0.0, 0.0, 0.0], [0.0, 2.518, 0.0], [2.518, 5.036, 0.0], [2.518, 0.0, 0.0], [2.518, 2.518, 0.0], [0.0, 6.294, 0.89], [0.0, 1.259, 0.89], [0.0, 3.777, 0.89], [2.518, 6.294, 0.89], [2.518, 1.259, 0.89], [2.518, 3.777, 0.89], [1.259, 3.777, 1.78], [1.259, 6.294, 1.78], [1.259, 1.259, 1.78], [3.777, 3.777, 1.78], [3.777, 6.294, 1.78], [3.777, 1.259, 1.78], [1.259, 5.036, 2.67], [1.259, 7.553, 2.67], [1.259, 2.518, 2.67], [3.777, 5.036, 2.67], [3.777, 7.553, 2.67], [3.777, 2.518, 2.67], [2.518, 2.518, 3.561], [2.518, 5.036, 3.561], [2.518, 0.0, 3.561], [5.036, 2.518, 3.561], [5.036, 5.036, 3.561], [5.036, 0.0, 3.561], [-0.002, 6.294, 4.452], [2.512, 1.262, 4.449], [2.516, 3.776, 4.446], [2.514, 6.292, 4.446], [-0.003, 1.259, 4.448], [5.035, 3.777, 4.447], [1.26, 3.774, 5.339], [1.254, 1.258, 5.34], [1.259, 6.291, 5.341], [3.77, 6.291, 5.34], [3.773, 1.26, 5.342], [3.775, 3.775, 5.338], [1.256, 7.551, 6.226], [1.254, 2.521, 6.231], [1.257, 5.027, 6.233], [3.772, 5.028, 6.233], [3.775, 7.551, 6.226], [3.773, 2.524, 6.232], [0.001, 7.555, 7.11], [2.511, 7.554, 7.106], [2.511, 5.036, 7.125], [0.0, 2.521, 7.125], [2.512, 2.518, 7.123], [-0.0, 5.033, 7.124], [2.507, 6.298, 7.993], [2.509, 1.259, 7.992], [0.002, 1.262, 7.996], [0.007, 6.293, 7.992], [2.503, 3.776, 8.024], [-0.007, 3.777, 8.032], [3.771, 1.243, 8.868], [3.776, 6.319, 8.862], [3.765, 3.781, 8.918], [1.256, 6.332, 8.913], [1.257, 1.223, 8.911], [1.253, 3.776, 8.934], [3.781, 7.557, 9.618], [3.77, 2.484, 9.736], [3.77, 5.078, 9.732], [1.271, 7.554, 9.712], [1.254, 5.058, 9.77], [1.259, 2.497, 9.77], [5.026, 2.356, 11.124], [5.022, 5.21, 11.121], [2.52, 2.366, 11.141], [2.522, 5.195, 11.133], [3.834, 7.554, 11.502], [1.298, 7.519, 11.641], [3.775, 3.794, 12.659], [1.214, 3.791, 12.75], [3.83, 1.56, 13.224], [3.839, 6.028, 13.252], [1.278, 1.609, 13.388], [1.284, 5.958, 13.481], [2.526, 0.054, 14.718], [2.547, 3.907, 14.736], [0.0, 0.07, 14.871], [-0.01, 3.88, 14.868], [3.784, 1.949, 15.693], [3.786, 5.772, 15.735], [1.334, 1.977, 15.768], [1.32, 5.768, 15.889], [3.545, 0.092, 17.133], [3.574, 3.847, 17.031], [1.095, 7.673, 17.213], [1.098, 3.843, 17.187], [4.868, 1.99, 18.052], [4.914, 5.747, 18.038], [2.34, 2.006, 18.175], [2.359, 5.714, 18.173]]}, "structure_relaxed_in_r2scan": {"lattice_angstrom": [[5.035, 0.0, 0.0], [0.0, 7.553, 0.0], [2.549, 3.62, 32.143]], "species": ["Ge", "Ge", "Ni", "Ni", "Ni", "Ge", "Ni", "Ge", "Ni", "Ni", "Ni", "Ni", "N", "N", "N", "N", "N", "N", "C", "C", "C", "C", "C", "C", "C", "C", "C", "C", "C", "C", "C", "C", "C", "C", "C", "C", "C", "C", "C", "C", "C", "C", "C", "C", "C", "C", "C", "C", "C", "C", "C", "C", "C", "C", "C", "C", "C", "C", "C", "C", "C", "C", "C", "C", "C", "C", "C", "C", "C", "C", "C", "C", "C", "C", "C", "C", "C", "C", "C", "C", "C", "C", "C", "C", "C", "C", "C", "C", "C", "C", "C", "C", "C", "C", "C", "C", "C", "C", "C", "C", "C", "C", "C", "C", "C", "C", "C", "C", "C", "C", "C", "C", "C", "C", "C", "C", "C", "C", "C", "C", "C", "C", "C", "C", "C", "C", "C", "C", "C", "C", "C", "C", "C", "C", "C", "C", "C", "C", "N", "N", "N", "N", "N", "N", "Ni", "Ni", "Ni", "Ni", "Ge", "Ni", "Ge", "Ni", "Ni", "Ni", "Ge", "Ge", "Ni", "Ni", "Ni", "Ni", "Ge", "Ge", "Ni", "Ni", "Ni", "Ni", "Ge", "Ge", "Ni", "Ni", "Ni", "Ni"], "cartesian_positions_angstrom": [[1.171, 0.256, -12.726], [1.165, 4.696, -12.457], [3.622, 4.8, -12.265], [3.618, 0.171, -12.396], [1.236, 2.461, -11.923], [3.766, 2.483, -11.911], [1.498, 6.402, -10.807], [4.126, 6.322, -10.621], [5.029, 3.91, -10.301], [5.021, 1.113, -10.282], [2.508, 1.17, -10.254], [2.48, 3.863, -10.273], [1.246, 3.785, -8.888], [1.251, 1.245, -8.884], [3.775, 1.218, -8.863], [1.258, 6.293, -8.832], [3.769, 3.816, -8.875], [3.761, 6.294, -8.763], [1.248, 2.52, -8.046], [1.258, 5.066, -8.031], [1.26, 7.517, -8.028], [3.781, 2.516, -8.041], [3.778, 7.53, -7.995], [3.78, 5.055, -8.001], [2.514, 2.514, -7.147], [5.037, 2.513, -7.134], [5.038, 7.557, -7.11], [2.516, 0.002, -7.114], [0.005, 5.033, -7.112], [2.516, 5.027, -7.117], [2.517, 3.767, -6.246], [0.001, 1.259, -6.232], [2.52, 1.26, -6.243], [0.002, 3.772, -6.238], [2.514, 6.292, -6.23], [-0.001, 6.296, -6.223], [3.775, 1.265, -5.342], [3.773, 3.771, -5.346], [1.264, 3.772, -5.347], [1.264, 1.259, -5.345], [3.771, 6.29, -5.337], [1.26, 6.291, -5.337], [3.774, 5.032, -4.452], [3.777, 2.52, -4.448], [1.257, 2.516, -4.455], [3.779, -0.002, -4.455], [1.261, 5.032, -4.452], [1.258, 7.55, -4.451], [2.518, 0.0, -3.561], [2.518, 2.518, -3.561], [2.518, 5.036, -3.561], [0.0, 0.0, -3.561], [0.0, 2.518, -3.561], [0.0, 5.036, -3.561], [2.518, 1.259, -2.67], [2.518, 3.777, -2.67], [2.518, 6.294, -2.67], [0.0, 1.259, -2.67], [0.0, 3.777, -2.67], [5.036, 6.294, -2.67], [3.777, 6.294, -1.78], [3.777, 1.259, -1.78], [3.777, 3.777, -1.78], [1.259, 6.294, -1.78], [1.259, 1.259, -1.78], [1.259, 3.777, -1.78], [3.777, 7.553, -0.89], [3.777, 2.518, -0.89], [3.777, 5.036, -0.89], [1.259, 7.553, -0.89], [1.259, 2.518, -0.89], [1.259, 5.036, -0.89], [0.0, 5.036, 0.0], [0.0, 0.0, 0.0], [0.0, 2.518, 0.0], [2.518, 5.036, 0.0], [2.518, 0.0, 0.0], [2.518, 2.518, 0.0], [0.0, 6.294, 0.89], [0.0, 1.259, 0.89], [0.0, 3.777, 0.89], [2.518, 6.294, 0.89], [2.518, 1.259, 0.89], [2.518, 3.777, 0.89], [1.259, 3.777, 1.78], [1.259, 6.294, 1.78], [1.259, 1.259, 1.78], [3.777, 3.777, 1.78], [3.777, 6.294, 1.78], [3.777, 1.259, 1.78], [1.259, 5.036, 2.67], [1.259, 7.553, 2.67], [1.259, 2.518, 2.67], [3.777, 5.036, 2.67], [3.777, 7.553, 2.67], [3.777, 2.518, 2.67], [2.518, 2.518, 3.561], [2.518, 5.036, 3.561], [2.518, 0.0, 3.561], [5.036, 2.518, 3.561], [5.036, 5.036, 3.561], [5.036, 0.0, 3.561], [0.0, 6.292, 4.45], [2.516, 1.26, 4.45], [2.515, 3.776, 4.449], [2.517, 6.293, 4.45], [-0.002, 1.262, 4.451], [5.032, 3.775, 4.449], [1.256, 3.776, 5.337], [1.257, 1.258, 5.341], [1.259, 6.296, 5.34], [3.776, 6.295, 5.34], [3.775, 1.259, 5.343], [3.773, 3.782, 5.338], [1.256, 7.554, 6.23], [1.256, 2.522, 6.232], [1.258, 5.031, 6.231], [3.774, 5.034, 6.236], [3.773, 7.553, 6.229], [3.774, 2.525, 6.231], [-0.002, 7.556, 7.117], [2.514, 7.555, 7.119], [2.513, 5.031, 7.13], [-0.001, 2.522, 7.127], [2.513, 2.524, 7.126], [0.002, 5.029, 7.127], [2.508, 6.29, 8.0], [2.511, 1.267, 8.001], [-0.002, 1.266, 8.002], [-0.003, 6.289, 7.997], [2.517, 3.775, 8.038], [0.003, 3.775, 8.037], [3.772, 1.239, 8.887], [3.771, 6.31, 8.881], [3.778, 3.775, 8.936], [1.252, 6.325, 8.915], [1.255, 1.225, 8.919], [1.26, 3.775, 8.943], [3.779, 7.55, 9.642], [3.774, 2.474, 9.763], [3.771, 5.074, 9.757], [1.25, 7.549, 9.718], [1.256, 5.05, 9.78], [1.253, 2.503, 9.782], [5.046, 2.374, 11.177], [5.033, 5.182, 11.164], [2.5, 2.377, 11.18], [2.511, 5.182, 11.168], [3.759, 7.537, 11.528], [1.248, 7.47, 11.686], [3.767, 3.8, 12.761], [1.248, 3.805, 12.786], [3.792, 1.537, 13.228], [3.787, 6.061, 13.301], [1.258, 1.588, 13.391], [1.259, 5.988, 13.588], [2.52, 0.14, 14.875], [2.539, 4.036, 14.828], [-0.01, 0.137, 14.904], [-0.039, 4.037, 14.839], [3.763, 1.992, 15.757], [3.777, 5.897, 15.82], [1.254, 2.091, 15.725], [1.273, 5.879, 15.986], [3.699, 0.138, 17.356], [3.743, 3.923, 17.012], [1.217, 7.789, 17.306], [1.207, 3.912, 17.194], [4.985, 2.113, 18.116], [5.045, 5.771, 18.169], [2.454, 2.134, 18.152], [2.465, 5.703, 18.192]]}}], "notes_on_the_results": {"notes": ["the search could add or remove atoms at the chemical potentials given, as if from a reservoir, and the interface energy includes what that gained; had the two crystals been their only source, with pure elements left over, the same cells would give 3.47 J/m², or less if those elements reacted in turn"]}, "run_times": ["structure search with the learned potential PET-MAD, 2 runs (162 to 172 atoms): 958 to 1,940 s each on 16 vCPUs (AMD EPYC, Intel Xeon).", "r²SCAN relaxation in our DFT code, 2 runs (162 to 172 atoms): 1,891 to 2,054 s each on 16 vCPUs (Intel Xeon).", "r²SCAN single point in our DFT code, 2 runs (162 to 172 atoms): 577 to 1,034 s each on 16 vCPUs (AMD EPYC, Intel Xeon)."]}